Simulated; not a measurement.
{"formula": "Ba6Ru3O14", "space_group": "P3", "property": "barrier to an atom's migration", "of": {"atom": "O", "mechanism": "interstitial", "path": "the easiest"}, "method": {"name": "a search for hops in the learned potential PET-OMat, which gave no path to be calculated in r²SCAN", "program": "UPET 0.3.1 and ASE 3.30", "known_error": "For self-interstitials in our tests, plain r²SCAN was within 0.06 eV of the measured barrier in four pure metals, and 0.8 eV above it in platinum."}, "notes": ["Within one search, any second potential only recalculates the energies, with no atom moved, and its figures aren't given here.", "The remaining notes are on the crystal's structure and ground state.", "Without a U, r²SCAN can turn an insulating oxide or halide with moments into a metal.", "r²SCAN can give a metal moments that are too large, or that the real one lacks, and can choose the wrong order."], "caution": "The crystal's structure or ground state is in some doubt; see the notes after the results.", "structure": {"cell": {"a": 9.549, "c": 5.228}, "sites": [["Ba", "3d", 0.0096, 0.4399, 0], ["Ba", "3d", 0.3122, 0.2261, 0.465], ["Ru", "1a", 0, 0, 0.0238], ["Ru", "1b", "1/3", "2/3", 0.5598], ["Ru", "1c", "2/3", "1/3", 0.7047], ["O", "1a", 0, 0, 0.6836], ["O", "1b", "1/3", "2/3", 0.2195], ["O", "3d", 0.0549, 0.1949, 0.1644], ["O", "3d", 0.1997, 0.7297, 0.6879], ["O", "3d", 0.4681, 0.2713, 0.9133], ["O", "3d", 0.5276, 0.1348, 0.5017]], "relaxed_in": "r²SCAN", "starting_structure": "a calculated one from the Alexandria database"}, "values": {"barrier_eV": null}, "ground_state": {"method": "r²SCAN", "program": "dft", "energy_above_hull_meV_per_atom": 99, "magnetic_order": "ferrimagnetic", "kind_of_order_is_decided_in_this_method": false}, "notes_on_the_results": {"notes": ["No barrier is given, since in the learned potential PET-OMat the atoms round the interstitial rearrange too far for it to be followed from site to site, which can be a sign that the crystal itself is unstable. That rests on structures that the potential relaxed and DFT didn't.", "The remaining notes are on the crystal's structure and ground state.", "A distortion to a lower symmetry strains the crystal by up to 0.6% and shifts atoms by up to 0.08 Å, which is averaged out in the structure that is given.", "The ground state's Fermi level lies about 0.1 eV above a gap of about 0.5 eV, with 1 electron between them for every 23 atoms, and about 0.5 eV below a gap of about 0.3 eV, with 3 holes between them for every 23 atoms.", "The ground state leaves out spin–orbit coupling, which is strong on Ru, and can change or remove the moments, and with them the order and any gap."]}, "run_times": {"this_property": ["The learned potential PET-OMat, relaxations and nudged elastic bands for an interstitial's hops, unfinished (47 atoms): 3.4 h on 16 vCPUs (AMD EPYC)."]}}